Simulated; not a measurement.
{"formula": "Ca4Al6WO16", "space_group": "I-4", "property": "piezoelectric response", "method": {"name": "r²SCAN, from the Berry phases and stresses of strained cells, the Born charges and the vibrations at Γ, at 0 K", "program": "dft", "known_error": "In our tests of r²SCAN on three crystals like wurtzite, d₃₃ was 2 to 20% from the measured one, and a soft crystal's coefficients, or those whose electrons' and atoms' parts largely cancel, can be much further off."}, "notes": ["The coefficients are the independent ones of one domain, in Voigt's notation, with x along a and y in the plane of a and b. e is for a held strain, and d for a free crystal. Both change sign in the inverted crystal.", "The values leave out spin–orbit coupling.", "The remaining notes are on the crystal's structure and ground state.", "In a wide-gap oxide of Ti, V, Nb, Ta, Mo or W, the gap in r²SCAN is typically 0 to 15% below the measured edge of absorption, by our tests."], "caution": "Some of these results are doubtful; see the notes after them.", "structure": {"cell": {"a": 9.249, "c": 9.456}, "sites": [["Ca", "8g", 0.2137, 0.2494, 0.0164], ["Al", "2a", 0, 0, 0], ["Al", "2b", 0, 0, 0.5], ["Al", "8g", 0.0158, 0.2476, 0.7437], ["W", "2c", 0, 0.5, 0.25], ["O", "8g", 0.0153, 0.8434, 0.9024], ["O", "8g", 0.0209, 0.3448, 0.1412], ["O", "8g", 0.0688, 0.1496, 0.5942], ["O", "8g", 0.1484, 0.667, 0.7081]], "relaxed_in": "r²SCAN", "starting_structure": "a calculated one from the Alexandria database"}, "values": {"largest_longitudinal_e_C_per_m2": null, "largest_longitudinal_d_pC_per_N": null, "largest_shear_d_pC_per_N": null, "size_of_hydrostatic_d_pC_per_N": null, "largest_longitudinal_g_mV_m_per_N": null, "largest_thickness_coupling_k2_percent": null, "largest_shear_thickness_coupling_k2_percent": null, "largest_clamped_film_e31f_C_per_m2": null, "largest_harvesting_figure_GPa": null, "e_C_per_m2": null, "d_pC_per_N": null}, "ground_state": {"method": "r²SCAN", "program": "dft", "energy_above_hull_meV_per_atom": 35, "magnetic_order": "none"}, "notes_on_the_results": {"notes": ["The numbers that follow are only as calculated, and are too unsure to count as results. A small error in the forces would change the coefficients e by more than a quarter, mostly through the vibration at 30 cm⁻¹. That vibration's kinetic energy is 64% O, 25% Ca and 10% Al.", "Piezoelectric stress coefficients, with x along a and y in the plane of a and b: e₁₄ = 0.70, e₁₅ = −0.55, e₃₁ = −0.16 and e₃₆ = 0.24 C/m². Strain coefficients, for a free crystal, as calculated but too unsure to count: d₁₄ = 30.3, d₁₅ = −23.7, d₃₁ = −2.9 and d₃₆ = 5.0 pC/N.", "Elastic constants, with the atoms free and no field: C₁₁ = 113, C₁₂ = 62.4, C₁₃ = 72.7, C₃₃ = 126, C₄₄ = 23.1, C₆₆ = 44.8 and C₁₆ = −2.0 GPa.", "The longitudinal e is largest in size along (x, y, z) = (0.36, 0.73, 0.58), at +0.79 C/m². Of that, 0.00 comes from the electrons with the atoms held, and +0.79 from the atoms' shifts, to which the vibration at 30 cm⁻¹ (64% O, 25% Ca and 10% Al, by kinetic energy) gives +0.68.", "The coupling k² of a plate's longitudinal thickness vibration is too unsure to count as a result, since a strain or a vibration is so soft that a small error in its stiffness would change it by more than a quarter. A shear thickness vibration's k² is too unsure to count as a result, since a small error in the forces would change it by more than a quarter.", "A clamped film's transverse coefficient e₃₁,f is too unsure to count as a result, since a small error in the forces would change it by more than a quarter.", "The strain coefficients d are too unsure to count one by one, since together they would change by more than a quarter with C₁₁, C₂₂, … C₆₆ each 1 GPa stiffer and the vibrations stiffer by their likely error. Most of that change comes from the vibrations, the lowest of which is at 30 cm⁻¹. So stiffened, the largest longitudinal d would be 6.3 pC/N, a plate's largest voltage coefficient g would be 85.9 mV m/N and the largest shear coefficient would be 13.0 pC/N. The crystal isn't polar, so an equal pressure on all sides gives no polarisation.", "Those oversensitive figures came out as follows: the longitudinal k² 6.1%, the shear k² 29.0%, e₃₁,f 1.16 C/m², e₃₁,f²/ε 15.2 GPa, the largest longitudinal d 16.3 pC/N, a plate's largest g 162.4 mV m/N and the largest shear coefficient 38.5 pC/N."]}, "run_times": {"this_property": ["r²SCAN DFPT Γ-point phonons, permittivity and Born charges with their ground state (27 atoms, 3×3×3 k-mesh, further k-points of its own for the field's response): 48 s on 16 vCPUs (AMD EPYC).", "r²SCAN single point with Berry-phase polarisation, 4 runs (27 atoms, 3×3×3 k-mesh): 14 to 38 s each on 4 vCPUs, summing to 1.7 min.", "r²SCAN single point with Berry-phase polarisation (27 atoms, 3×3×3 k-mesh): 11 s on 16 vCPUs (AMD EPYC).", "Together these used 23 vCPU-minutes."]}}